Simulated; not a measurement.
{"step": "Zn(C2H5)* → Zn* + C2H5*", "face": "Co(0001)", "about": "Part of a network of reactions for the thermal atomic layer deposition of Co on itself. The slab was cut from the crystal at rev-vdW-DF2's lattice (a = 2.478, c = 4.003 Å), and is 6.0 Å thick, with its lowest 50% of atoms held. It's a magnet in rev-vdW-DF2, with up to 1.7 μB on an atom, and the learned potentials that proposed its structures take no spin. In rev-vdW-DF2's tests of this slab with Cl, CO and an adatom, a finer k-mesh than the energies' moved an energy of adsorption by up to 0.02 eV (1.2%), a wider cell (where the site was the same) by 0.01 eV (0.7%), and more held layers by 0.02 eV (0.9%), where the percentages are of those energies' mean size. r²SCAN+rVV10 makes the clean slab a stronger magnet than rev-vdW-DF2 does (1.80 μB an atom against 1.67), and can stand apart on it: counted from CH₄ and H₂, it puts a C atom 0.67 eV higher, against at most 0.13 on the pure metals without spin.", "method": "Plane-wave PAW DFT in our DFT code. rev-vdW-DF2 made the structures and vibrations, from starts that learned potentials proposed, and r²SCAN+rVV10, optB88-vdW and RPBE are single points on those structures. optB88-vdW is close kin to rev-vdW-DF2, so their agreement shows little, and RPBE has no dispersion, so it binds large fragments too weakly. A star marks what is adsorbed. Each fragment is alone in its cell on a clean face, where a film that grows is crowded and rough. Energies are electronic, with no zero-point energy unless they say so. The slab is Co64, with its lowest 32 atoms held, in a cell of 0.85 nm² by 25 Å, with a dipole correction. Its k-mesh is 2×2 shifted for structures and 3×3 shifted for energies, which are extrapolated from a Gaussian smearing of 0.2 eV. Each energy had a search for lower electronic states. rev-vdW-DF2's also tested for a magnet, and the other methods have spin only where it found one. Wavenumbers are with the slab held still, so by the reduced mass the stretch of a bond to one of its atoms is too low, by up to about half where that atom is much the lighter. Reactants and products are each at their lowest found, and apart, from runs that aren't among those timed here. Atoms count as bonded within 1.22 times the sum of their covalent radii plus 0.1 Å, and hollows of different stacking aren't told apart.", "search": "The learned potential PET-MAD began 36 scans and 80 guesses with the bonds half made, and refined the lowest, which it also tried at 24 other places. Another learned potential climbed from 32 copies of the lowest tops. DFT tried 3 of the lowest paths, and a lower one may exist. Moves between sites and conformers are taken to be faster than the step. One calculator jumped between all these structures, which is the likely cause of any warning on its trajectory's energy.", "known_errors": ["Against 15 barriers of small molecules on Ru, Rh, Ir and NiAl, derived from measurements (three are those of functionals that match molecular beams, one of them RPBE), the mean absolute error was 0.41 eV (46% of the mean size) in rev-vdW-DF2, 0.50 (55%) in r²SCAN+rVV10, 0.35 (39%) in optB88-vdW and 0.16 (18%) in RPBE. On average rev-vdW-DF2 put the 7 from the gas 0.56 eV (77%) too low, the 5 splittings on the surface 0.29 eV (31%) too low and the 3 recombinations 0.28 eV (22%) too high. In rev-vdW-DF2, 29 differences between them of over 0.2 eV (0.87 on average) were 58% off, and 86% had the right sign. So rev-vdW-DF2 missed our pass mark (0.2 eV and 25%, with differences under 50% off and 85% right in sign). RPBE met it. Trends between faces are barely tested. No measured case had a halogen, a precursor or a large ligand, or was on Mo or a silicide.", "In all 26 whole reactions that were checked against tabulated enthalpies (of metal halides, carbonyls and RuO₄), all four methods put the way from the gaseous precursor to the film too far uphill, by a mean 1.6 to 1.9 eV a molecule (47% to 57% of the mean size). Their spread doesn't show this error, and how it's shared among the steps is unknown.", "A random 162 steps were searched again on PET-MAD alone, about three times as hard and from another seed. In rev-vdW-DF2 its top was over 0.1 eV lower (about 14% of a typical barrier) in 24, and that much higher in 11. Only 10 of the lower ones were converged saddles that lead to the products, and those were at most 0.5 eV lower.", "As a test of the program alone, VASP made r²SCAN+rVV10 single points on the same structures for 1099 steps of smaller fragments without spin. Its barriers differed from our DFT code's by a mean 0.004 eV (0.6% of their mean size), and by at most 0.03."], "outcome": "The top is a saddle that was converged on DFT's forces, with a negative curvature along its mode. DFT relaxations from its two sides gave the structures before and after it. Those could stop at 0.05 eV/Å, so either may be a shelf and no true minimum.", "top_above_the_reactants_eV": {"rev-vdW-DF2": 0.78, "r²SCAN+rVV10": 0.82, "optB88-vdW": 0.82, "RPBE": 1.28, "range": "0.50 eV, 54% of their mean size (0.04 eV without RPBE)"}, "reaction_energy_eV": {"rev-vdW-DF2": -0.06, "r²SCAN+rVV10": -0.12, "optB88-vdW": 0.07, "RPBE": 0.64, "range": "0.76 eV, 342% of their mean size (0.19 eV without RPBE)", "signs": "differ"}, "rates": {"about": "By transition-state theory, at kT/h over the highest in free energy of the top and the two sides, with no tunnelling, diffusion or count of equivalent paths. Where two fragments meet, a constant is per site, and is to be multiplied by both coverages. The adsorbate's atoms vibrate harmonically on a rigid slab, with imaginary modes and those under 50 cm⁻¹ raised to that, which understates the entropy of what is loosely bound.", "°C": [200, 300, 400], "forward": {"rev-vdW-DF2_zero_point_change_to_the_top_eV": -0.06, "rev-vdW-DF2_prefactor_over_the_top_at_300_°C_per_s": "4.6e+11", "log10_rate_constant_per_s": {"rev-vdW-DF2": [4.0, 5.3, 6.3], "r²SCAN+rVV10": [3.5, 5.0, 6.0], "optB88-vdW": [3.6, 5.0, 6.0], "RPBE": [-1.4, 0.9, 2.5], "range": [5.4, 4.4, 3.8], "range_without_RPBE": [0.5, 0.3, 0.3]}}, "backward": {"rev-vdW-DF2_zero_point_change_to_the_top_eV": 0.01, "rev-vdW-DF2_prefactor_over_the_top_at_300_°C_per_s": "7.9e+12", "log10_rate_constant_per_s": {"rev-vdW-DF2": [3.8, 5.4, 6.5], "r²SCAN+rVV10": [2.7, 4.6, 5.8], "optB88-vdW": [4.7, 6.2, 7.2], "RPBE": [5.9, 7.1, 8.0], "range": [3.2, 2.5, 2.2], "range_without_RPBE": [2.0, 1.6, 1.4]}}}, "in_rev-vdW-DF2": {"apart": {"Zn(C2H5)*": "Zn to 3 Co", "Zn*": "Zn to 3 Co", "C2H5*": "C to 3 Co; C to 1 Co"}, "along_the_path": {"before": {"eV_against_the_top_on_the_structures_mesh": -0.75, "parting_Zn1–C2_Å": 1.98, "bonded": "Zn to 3 Co"}, "top": {"eV_against_the_top_on_the_structures_mesh": 0.0, "parting_Zn1–C2_Å": 2.17, "bonded": "Zn to 3 Co; C to 1 Co"}, "after": {"eV_against_the_top_on_the_structures_mesh": -0.75, "parting_Zn1–C2_Å": 4.35, "bonded": "Zn to 3 Co; C to 3 Co; C to 1 Co"}}, "at_the_top": {"bonds_to_the_slab_Å": {"Zn1–Co(s)": [2.36, 2.41, 2.43], "C2–Co(s)": [2.31]}, "own_bonds_Å": {"Zn1–C2": 2.17, "C2–H3": 1.11, "C2–H4": 1.12, "C2–C5": 1.53, "C5–H6": 1.1, "C5–H7": 1.1, "C5–H8": 1.11}, "bader_charge_e": 0.03, "bader_charges_e": {"Zn1": 0.35, "C2": -0.32, "H3": 0.02, "H4": -0.02, "C5": 0.03, "H6": -0.0, "H7": -0.01, "H8": -0.01}, "work_function_eV": {"clean": 5.21, "with_it": 4.34}, "d_band_centre_of_the_bonded_atoms_when_clean_eV": -1.39, "moment_of_the_cell_μB": {"clean": 106.89, "with_it": 106.03}, "largest_move_of_a_slab_atom_Å": 0.18, "wavenumbers_cm-1": "131i 65 81 83 112 179 196 216 325 371 837 929 986 1108 1170 1356 1362 1404 1427 2745 2855 2868 2925 2973", "structure_Å": "Zn1 0.00 0.00 1.90; C2 1.68 -1.26 2.44; H3 1.86 -2.33 2.20; H4 0.92 -1.37 3.26; C5 2.93 -0.58 3.00; H6 3.19 -0.96 4.00; H7 2.82 0.52 3.07; H8 3.81 -0.76 2.35; Co(s) -1.16 -0.91 -0.03; Co(s) 1.41 -0.92 0.17; Co(s) 0.12 1.33 -0.04"}}, "run_times": ["a search for a fragment's poses with the learned potential PET-MAD (72 atoms): 305 s on 16 vCPUs (AMD EPYC).", "a search for a step's saddles with the learned potential PET-MAD (72 atoms): 3,878 s on 16 vCPUs (Intel Xeon).", "rev-vdW-DF2 search for a saddle and its ends in our DFT code, with the learned potential PET-MAD choosing the steps, 2 runs (72 atoms): 786 to 1,961 s each on 16 vCPUs (AMD EPYC).", "rev-vdW-DF2 relaxation of a slab in our DFT code (64 atoms): 82 s on 16 vCPUs (Intel Xeon).", "rev-vdW-DF2 single point on a slab in our DFT code, with a search for lower electronic states, 3 runs (64 to 72 atoms): 125 to 431 s each on 16 vCPUs (AMD EPYC, Intel Xeon).", "r²SCAN+rVV10 single point on a slab in our DFT code, with a search for lower electronic states, 2 runs (64 to 72 atoms): 301 to 1,024 s each on 16 vCPUs (AMD EPYC, Intel Xeon).", "optB88-vdW single point on a slab in our DFT code, with a search for lower electronic states, 2 runs (64 to 72 atoms): 136 to 1,698 s each on 16 vCPUs (AMD EPYC, Intel Xeon).", "RPBE single point on a slab in our DFT code, with a search for lower electronic states, 2 runs (64 to 72 atoms): 103 to 112 s each on 16 vCPUs (AMD EPYC).", "searches for saddles and their ends with a learned potential, and not DFT (72 atoms): 22 s on one shared H100.", "rev-vdW-DF2 force constants of an adsorbate by finite differences in our DFT code, 2 runs (72 atoms): 511 to 723 s each on 16 vCPUs (AMD EPYC, Intel Xeon)."]}